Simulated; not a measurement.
{"formula": "La6Zn5Sb", "space_group": "Cmmm", "property": "relaxed structure and formation energy", "method": {"name": "r²SCAN", "program": "dft", "known_error": "On alloys and other crystals with few anions or none in our tests, it missed measured formation enthalpies by 0.05 eV per atom and volumes by 1.5% on average. Its competing phases and elements may have used any of our builds. Put on one zero, their energies agreed within 0.13 meV per atom in nine of ten, but about one magnetic run in fifty ended in another state."}, "notes": ["A learned potential took the relaxation's first steps, and DFT finished it. No distortion of lower symmetry was looked for, except any that an order of spins or orbitals brings, so the crystal may be unstable against one.", "The values with spin–orbit coupling rest on a further run, with no atom moved. All the others leave it out.", "The hull is built from a list of measured and predicted phases of these elements, in the same method. Most of those were relaxed by a learned potential and then loosely by DFT, which in a few left the potential's cell as it was.", "The states at the Fermi level are averaged over about 0.1 eV.", "A label such as La1 counts that element's sites, in the structure's order.", "The formation energy is relative to double hcp La, hcp Zn and rhombohedral Sb.", "Our list of phases has no other structure of this formula, so none was compared."], "structure": {"cell": {"a": 5.351, "b": 16.225, "c": 7.567}, "sites": [["La", "4k", 0, 0, 0.2465], ["La", "8n", 0, 0.3314, 0.2387], ["Zn", "2b", 0.5, 0, 0], ["Zn", "4i", 0, 0.1633, 0], ["Zn", "4j", 0, 0.1816, 0.5], ["Sb", "2c", 0.5, 0, 0.5]], "relaxed_in": "r²SCAN", "before_relaxation": {"source": "a calculated one from the Alexandria database", "space_group": "Cmmm", "cell": {"a": 5.359, "b": 16.186, "c": 7.587}, "sites": [["La", "4k", 0, 0, 0.2484], ["La", "8n", 0, 0.3318, 0.2419], ["Zn", "2b", 0.5, 0, 0], ["Zn", "4i", 0, 0.1637, 0], ["Zn", "4j", 0, 0.1778, 0.5], ["Sb", "2c", 0.5, 0, 0.5]]}}, "values": {"formation_energy_eV_per_atom": -0.482, "energy_above_hull_meV_per_atom": 53, "cohesive_energy_eV_per_atom": 3.27, "band_gap_eV": 0.0, "states_at_fermi_level_per_eV_per_atom": 0.84, "unenhanced_sommerfeld_coefficient_mJ_per_K2_per_mol_of_atoms": 1.98, "density_g_per_cm3": 6.48, "volume_Å3_per_atom": 27.37, "magnetic_order": "none", "formation_energy_with_spin_orbit_eV_per_atom": -0.483, "band_gap_with_spin_orbit_eV": 0.0, "states_at_fermi_level_with_spin_orbit_per_eV_per_atom": 0.84, "dimensions_of_bonding": 3, "is_polar": false, "nearest_neighbours_Å": {"La–Zn": 3.13, "La–Sb": 3.29}, "neighbours": {"La1": "6 Zn (2 at 3.24, 2 at 3.26 and 2 at 3.52 Å), 2 Sb at 3.29 Å and 6 La (1 at 3.73, 4 at 3.83 and 1 at 3.84 Å)", "La2": "7 Zn at 3.13 to 3.33 Å, 1 Sb at 3.38 Å and 6 La at 3.61 to 3.95 Å", "Zn1": "8 La (4 at 3.26 and 4 at 3.28 Å)", "Zn2": "8 La (4 at 3.23, 2 at 3.24 and 2 at 3.27 Å) [cube]", "Zn3": "8 La (2 at 3.13, 4 at 3.33 and 2 at 3.52 Å) and 2 Zn at 3.48 Å", "Sb": "8 La (4 at 3.29 and 4 at 3.38 Å)"}, "shortest_distances_of_other_pairs_Å": {"Zn–Sb": 3.78}, "lowest_mixture_of_other_formulas": [{"formula": "LaZn", "space_group": "Pm-3m", "share_of_atoms": 0.5, "formation_energy_eV_per_atom": -0.329, "structure_is_from": "the Materials Project"}, {"formula": "La2Sb", "space_group": "I4/mmm", "share_of_atoms": 0.25, "formation_energy_eV_per_atom": -1.083, "structure_is_from": "the Materials Project"}, {"formula": "LaZn2", "space_group": "Imma", "share_of_atoms": 0.25, "formation_energy_eV_per_atom": -0.4, "structure_is_from": "the Materials Project"}], "energy_above_that_mixture_meV_per_atom": 53}, "notes_on_the_results": {"notes": ["No lower state came from starting with parallel or opposed spins."]}, "run_times": {"relaxation_and_ground_state": ["The learned potential PET-MAD, first guess at the structure, which DFT may not use (12 atoms): 13 s on 4 vCPUs (AMD EPYC).", "r²SCAN single point, 11 runs (12 atoms): from 16 s (120 k-points, light settings) to 62 s (120 k-points, spin-polarised, light settings) on 4 vCPUs (AMD EPYC), summing to 7.2 min.", "r²SCAN single point, 6 runs: from 11 s to 36 s (both of those: 12 atoms, 120 k-points, spin-polarised, light settings) on 16 vCPUs (AMD EPYC), summing to 2.0 min.", "r²SCAN relaxation (12 atoms, 144 k-points, 6 steps): 16 s on 16 vCPUs (AMD EPYC).", "r²SCAN single point with band energies (12 atoms, 144 k-points, bands at 116 k-points): 19 s on 16 vCPUs (AMD EPYC).", "r²SCAN single point with density of states (12 atoms, 72 k-points, 576-point k-mesh for the density of states): 17 s on 16 vCPUs (AMD EPYC).", "r²SCAN+SOC single point with density of states (12 atoms, 72 k-points, 576-point k-mesh for the density of states): 68 s on 16 vCPUs (AMD EPYC).", "Together these used 93 vCPU-minutes."]}}